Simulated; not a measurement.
{"formula": "YMgAg2", "space_group": "P6_3/mmc", "property": "relaxed structure and formation energy", "method": {"name": "r²SCAN", "program": "dft", "known_error": "On alloys and other crystals with few anions or none in our tests, it missed measured formation enthalpies by 0.05 eV per atom and volumes by 1.5% on average. Its competing phases and elements may have used any of our builds. Put on one zero, their energies agreed within 0.13 meV per atom in nine of ten, but about one magnetic run in fifty ended in another state."}, "notes": ["A learned potential took the relaxation's first steps, and DFT finished it. No distortion of lower symmetry was looked for, except any that an order of spins or orbitals brings, so the crystal may be unstable against one.", "The hull is built from a list of measured and predicted phases of these elements, in the same method. Most of those were relaxed by a learned potential and then loosely by DFT, which in a few left the potential's cell as it was.", "In our tests the cohesive energies of 22 transition metals missed by 0.4 eV per atom on average, and a compound carries its elements' errors in proportion.", "The states at the Fermi level are averaged over about 0.1 eV.", "The formation energy is relative to hcp Y (ferromagnetic in r²SCAN, unlike the real metal; the moments lower that metal by about 40 meV per Y atom), hcp Mg and fcc Ag."], "structure": {"cell": {"a": 4.728, "c": 8.983}, "sites": [["Y", "2c", "1/3", "2/3", 0.25], ["Mg", "2a", 0, 0, 0], ["Ag", "4f", "1/3", "2/3", 0.5861]], "relaxed_in": "r²SCAN", "before_relaxation": {"source": "a calculated one from the Open Quantum Materials Database", "space_group": "P6_3/mmc", "cell": {"a": 4.73, "c": 8.992}, "sites": [["Y", "2c", "1/3", "2/3", 0.25], ["Mg", "2a", 0, 0, 0], ["Ag", "4f", "1/3", "2/3", 0.5865]]}}, "values": {"formation_energy_eV_per_atom": -0.285, "energy_above_hull_meV_per_atom": 8, "cohesive_energy_eV_per_atom": 3.18, "band_gap_eV": 0.0, "states_at_fermi_level_per_eV_per_atom": 0.77, "unenhanced_sommerfeld_coefficient_mJ_per_K2_per_mol_of_atoms": 1.82, "density_g_per_cm3": 6.28, "volume_Å3_per_atom": 21.74, "magnetic_order": "none", "dimensions_of_bonding": 3, "is_polar": false, "nearest_neighbours_Å": {"Mg–Ag": 2.84, "Y–Ag": 3.02}, "neighbours": {"Y": "8 Ag (2 at 3.02 and 6 at 3.10 Å) and 6 Mg at 3.53 Å", "Mg": "6 Ag at 2.84 Å and 6 Y at 3.53 Å", "Ag": "3 Mg at 2.84 Å, 4 Ag (1 at 2.94 and 3 at 3.14 Å) and 4 Y (1 at 3.02 and 3 at 3.10 Å)"}, "lowest_mixture_of_other_formulas": [{"formula": "Y4Mg3Ag10", "space_group": "Cmce", "share_of_atoms": 0.607, "formation_energy_eV_per_atom": -0.298, "structure_is_by_analogy": true}, {"formula": "YMgAg", "space_group": "P-62m", "share_of_atoms": 0.321, "formation_energy_eV_per_atom": -0.284, "structure_is_from": "the Materials Project"}, {"formula": "MgAg", "space_group": "Pm-3m", "share_of_atoms": 0.071, "formation_energy_eV_per_atom": -0.211, "structure_is_from": "the Materials Project"}], "energy_above_that_mixture_meV_per_atom": 2}, "notes_on_the_results": {"notes": ["The crystal lies 8 meV per atom above another structure of this formula, one from the Materials Project in space group Fm-3m. That structure has a formation energy of −0.294 eV per atom and 21.1 Å³ per atom, and is listed with 4 atoms in its primitive cell. On its own mesh of k-points, that structure's gap is zero in r²SCAN.", "No lower state came from starting with parallel or opposed spins. The first, coarse run had moments, which died in the relaxation."]}, "run_times": {"relaxation_and_ground_state": ["The learned potential PET-MAD, first guess at the structure, which DFT may not use (8 atoms): 9 s on 4 vCPUs (AMD EPYC).", "r²SCAN single point, 7 runs (8 atoms): from 13 s (256 k-points, light settings) to 40 s (256 k-points, spin-polarised, light settings) on 4 vCPUs (Intel Xeon), summing to 3.3 min.", "r²SCAN single point, 3 runs (16 atoms, 128 k-points, spin-polarised, light settings): 22 to 27 s each on 16 vCPUs (Intel Xeon), summing to 72 s.", "r²SCAN relaxation, 2 runs (8 atoms, 320 k-points, spin-polarised, 4 steps): 8 to 10 s each on 16 vCPUs (AMD EPYC).", "r²SCAN single point with band energies (8 atoms, 405 k-points, bands at 128 k-points): 14 s on 4 vCPUs (Intel Xeon).", "Together these used 39 vCPU-minutes."]}}